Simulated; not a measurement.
{"formula": "Sc2RuAg", "space_group": "P4/mmm", "property": "electric field gradients and quadrupole couplings", "method": {"name": "r²SCAN", "program": "dft", "known_error": "In our tests on 74 crystals, 83 quadrupole couplings of various elements lay typically 10% from the measured ones, and within 25% four times in five, though small ones can be far off."}, "notes": ["The gradients are for atoms at rest. Vzz is the tensor's principal value of largest size. A coupling is the size of eQVzz/h, for the isotope's tabulated quadrupole moment Q (Stone, IAEA, INDC(NDS)-0833, 2021)."], "caution": "Some of these results are doubtful; see the notes after them.", "values": {"sites": {"Sc": {"Vzz_1e21_V_per_m2": 0.38, "asymmetry": 0.0, "Vzz_axis": "along c (towards a neighbouring Sc)", "isotope": "45Sc", "quadrupole_coupling_size_MHz": 2.01, "highest_NQR_line_MHz": 0.431}, "Ru": {"Vzz_1e21_V_per_m2": 7.02, "asymmetry": 0.0, "isotope": "101Ru", "quadrupole_coupling_size_MHz": 78.1, "highest_NQR_line_MHz": 23.4}, "Ag": {"Vzz_1e21_V_per_m2": -3.7, "asymmetry": 0.0}}}, "structure": {"cell": {"a": 3.241, "c": 6.916}, "sites": [["Sc", "2g", 0, 0, 0.2217], ["Ru", "1c", 0.5, 0.5, 0], ["Ag", "1d", 0.5, 0.5, 0.5]], "relaxed_in": "r²SCAN", "starting_structure": "a calculated one from the Open Quantum Materials Database"}, "ground_state": {"method": "r²SCAN", "program": "dft", "energy_above_hull_meV_per_atom": 0, "magnetic_order": "none"}, "notes_on_the_results": {"notes": ["At Ru and Ag, a coarser mesh of k-points may change the gradient by up to a quarter, or by 0.04 × 10²¹ V/m² where it is small."]}, "run_times": {"this_property": ["r²SCAN single point with electric field gradients (4 atoms, 13,750 k-points): 15 s on 16 vCPUs (AMD EPYC).", "r²SCAN single point with electric field gradients (4 atoms, 5,184 k-points): 20 s on 4 vCPUs (AMD EPYC).", "Together these used 5.3 vCPU-minutes."]}}